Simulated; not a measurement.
{"defect": "interstitial O", "place": "5.1 Å into the amorphous HfO₂ from interface 1, amorphous In₃GaZn₂O₈ under amorphous HfO₂", "stack": "amorphous HfO₂ on amorphous In₃GaZn₂O₈", "series": ["interstitial O in a stack of amorphous HfO₂ on amorphous In₃GaZn₂O₈, by its depth at interface 2, amorphous In₃GaZn₂O₈ over amorphous HfO₂"], "model": "The clean cell has 260 atoms and is 11.0 × 11.0 Å in the plane. It repeats 14 Å of amorphous In₃GaZn₂O₈ and 12 Å of amorphous HfO₂, with no vacuum. The periodic stack has 14 Å of amorphous In₃GaZn₂O₈ and 12 Å of amorphous HfO₂, with two abrupt interfaces and no hydrogen. Both glasses were melted and quenched together, with walls to keep their cations from mixing, on the learned potential NEP89, and then annealed on the learned potential PET-MAD, while a restraint kept the layers from polarising along the normal. This one was chosen from 8 that r²SCAN relaxed, by their energies, gaps, built-in fields and odd coordinations. It was quenched as InGaZnO₄, and In then replaced half of the Ga, evenly in depth and on the sites with more neighbours. r²SCAN aged it by keeping whichever of 812 local disturbances lowered it, and relaxed its atoms and its period at a fixed area. The glass rearranged on that replacement, with atoms moving by up to 2.3 Å, so a site may have other neighbours than in the InGaZnO₄ stack. The disorder of so small a cell leaves a built-in field of about 0.4 V/nm in the amorphous In₃GaZn₂O₈, in r²SCAN. It is one model of many possible local structures.", "method": "Plane-wave PAW DFT in our DFT code, with waves that fade out about a cutoff of 510 eV and end at 561, the one k-point (¼, ¼, ¼) and 0.01 eV of Gaussian smearing. The meta-GGA r²SCAN and the screened hybrid HSE06 each relaxed all the atoms, at a fixed lattice. The learned potential PET-MAD, which knows no charge, relaxed 76 starts near this site and proposed 29 forms. Rough neutral single points, and then the relaxed states' orbitals, suggested which charges could be stable with the Fermi level between about -0.5 and 3.9 eV on HSE06's scale below. No charge past ±4 was tried, nor past ±2 in a cell that differs from the clean one only by an O atom or an added H. r²SCAN relaxed the likeliest forms, and some that were built by rule, with the charge 0, −1 or −2. In each charge that it held, it also relaxed any new form among the lowest two that another learned potential found from those forms and 32 or more distortions. That search had two rounds, whose starts and forms are counted together, repeats included. The second had more and other distortions, and handed up to twice as many forms to r²SCAN. HSE06 relaxed the lowest of them and further starts, with the charge 0, −1 or −2. Each charge's lowest state was then solved again, in every functional, with a free spin and a search for lower electronic states. A charge counts only if it stays at the defect. Its periodic images are removed by this study's own solution of Komsa and Pasquarello's model, with a Gaussian charge and a fitted dipole between layers of calculated permittivity, lined up at the far atoms. As a check, HSE06 relaxed each state again in a cell of twice the area, without that search. A layer's band edges are calculated apart, in the same functional on a k-mesh, and lined up by the potential at its inner atoms. They are the bulk material's, and lack a thin layer's confinement, though a monolayer's are those of the lone sheet. A crystal's have r²SCAN's shift from spin–orbit coupling, which nothing else has, and a glass's lie in the tails of its bands. No energy has vibrations or temperature.", "known_errors": "Against 10 measured levels of dangling bonds at Si and SiC under SiO₂, HSE06 was 0.58 eV off on average (28% of the gap). That failed our check, as it did no better between like cases than predicting no change. On Si its +1/0 levels were on average 0.31 eV too low (28%), and its 0/−1 levels 0.13 eV too high (12%). On SiC those of a C adatom over a second-layer C, which may not be the measured centre, were 2.01 eV too high (62%). Against 46 measured levels of main-group defects in bulk crystals, placed in the middle of such stacks' channels, HSE06 gave a value for 43, and was 0.13 eV off on average (7% of the gap). That missed our marks, but beat predicting no change between like cases. Against 24 measured levels of transition metals placed likewise, HSE06 was 0.18 eV off on average (13% of the gap). That passed our check. Against 9 measured levels in insulators, which are less surely assigned, HSE06 gave a value for 7, and was 0.54 eV off on average (8% of the insulator's calculated gap), mostly too low. That missed our marks, but beat predicting no change between like cases. Against 36 measured valence offsets at insulators, HSE06 was 0.73 eV off on average (36% of their size), mostly too low. That missed our marks, but beat predicting no change between like cases. HSE06's isotropic hyperfine couplings were a median of 22% from 9 measured ones. That missed our marks, but beat predicting no change between like cases. A 4×4 k-mesh moved r²SCAN's formation energies of seven defects by up to 0.03 eV (about 1%) in a stack on Si that is 12 Å wide, and a Si vacancy's by 0.18 eV (about 5%) in one of 11 Å. The search for forms had one round unless the method says two, and it can miss a lower one, above all in a glass. After one round, a harder search put some charge over 0.1 eV lower in r²SCAN in 18 of 70 random defects, by 0.55 eV on average (19% of those formation energies) and up to 1.3. After two, a third round did so in 8 of 50 others, by 0.47 eV on average (23% of those formation energies) and up to 1.0. A state with fewer than two unpaired electrons had our DFT code's light search for lower electronic states, and its standard one lowered none of 180 such states. In 139 defects, VASP's r²SCAN levels on the same structures differed by 0.02 eV on average (0.8% of the first layer's HSE06 gap).", "notes": ["In HSE06's charge −1 the stack has rebonded well beyond the defect, and an atom over 5 Å away has moved by over 1 Å. Its energy and levels include that rearrangement.", "The defect may have further levels in its own layer's wider gap, since a charge whose orbital lies in the bands of amorphous In₃GaZn₂O₈ can't be kept on it here."], "conventions": "Edges, levels and orbitals count from each functional's own valence edge of amorphous In₃GaZn₂O₈, where that layer comes nearest to the defect. A formation energy has the Fermi level there, and exchanges atoms with O₂ molecules. Atoms keep their numbers in the clean stack. The near atoms' places count from the defect's centre, with z across the layers. Each is at its periodic image nearest that, so a bond may cross the cell's edge. An IAO charge is an atom's charge in our DFT code's intrinsic atomic orbitals. A distortion includes any shift of whole layers against each other, which so small a cell can exaggerate.", "band_edges_eV": {"HSE06": {"amorphous In₃GaZn₂O₈": {"valence": 0.0, "conduction": 2.26}, "amorphous HfO₂": {"valence": -0.47, "conduction": 5.09}}, "HISS": {"amorphous In₃GaZn₂O₈": {"valence": 0.0, "conduction": 3.19}, "amorphous HfO₂": {"valence": -0.51, "conduction": 5.85}}, "TASK": {"amorphous In₃GaZn₂O₈": {"valence": 0.0, "conduction": 2.07}, "amorphous HfO₂": {"valence": -0.64, "conduction": 4.67}}, "r²SCAN": {"amorphous In₃GaZn₂O₈": {"valence": 0.0, "conduction": 1.18}, "amorphous HfO₂": {"valence": -0.56, "conduction": 3.88}}}, "lowest held charges as the Fermi level rises through the gap of amorphous In₃GaZn₂O₈": {"HSE06": ["0", "−2"], "HISS": ["0", "−2"], "TASK": ["0", "−1", "−2"], "r²SCAN": ["0", "−1", "−2"]}, "charge_transition_levels": [{"charges": "0/−1", "eV": {"HSE06": 1.36, "HISS": 1.84, "TASK": 0.23, "r²SCAN": 0.19}, "against amorphous In₃GaZn₂O₈": {"in the gap": ["HSE06", "HISS", "TASK", "r²SCAN"]}, "in_HSE06": {"both_charges_can_be_the_lowest": false, "mass_weighted_distortion_angstrom_root_u": 15.8, "note": "The two charges differ in their bonds, so the distortion and any relaxation energy include that rebonding, which may have a barrier.", "note_on_the_distortion": "Its largest move is O199's, about 5 Å from the defect, and may be a rearrangement of the stack's own. The atoms within 5 Å of the defect give 11.1 Å√u.", "from the edges of amorphous In₃GaZn₂O₈, eV": {"over_valence": 1.36, "under_conduction": 0.91}, "from the edges of amorphous HfO₂, eV": {"over_valence": 1.82, "under_conduction": 3.73}, "eV in a cell of twice the area": 1.24}}, {"charges": "0/−2", "eV": {"HSE06": 1.15, "HISS": 1.6, "TASK": 0.25, "r²SCAN": 0.23}, "against amorphous In₃GaZn₂O₈": {"in the gap": ["HSE06", "HISS", "TASK", "r²SCAN"]}, "in_HSE06": {"both_charges_can_be_the_lowest": true, "mass_weighted_distortion_angstrom_root_u": 12.3, "note": "The two charges differ in their bonds, so the distortion and any relaxation energy include that rebonding, which may have a barrier.", "from the edges of amorphous In₃GaZn₂O₈, eV": {"over_valence": 1.15, "under_conduction": 1.12}, "from the edges of amorphous HfO₂, eV": {"over_valence": 1.61, "under_conduction": 3.94}, "eV in a cell of twice the area": 1.09}}, {"charges": "−1/−2", "eV": {"HSE06": 0.94, "HISS": 1.35, "TASK": 0.27, "r²SCAN": 0.27}, "against amorphous In₃GaZn₂O₈": {"in the gap": ["HSE06", "HISS", "TASK", "r²SCAN"]}, "in_HSE06": {"both_charges_can_be_the_lowest": false, "mass_weighted_distortion_angstrom_root_u": 16.7, "note": "The two charges differ in their bonds, so the distortion and any relaxation energy include that rebonding, which may have a barrier.", "from the edges of amorphous In₃GaZn₂O₈, eV": {"over_valence": 0.94, "under_conduction": 1.33}, "from the edges of amorphous HfO₂, eV": {"over_valence": 1.4, "under_conduction": 4.15}, "at the fixed atoms of charge −1": {"vertical_level_eV": 2.67, "relaxation_energy_eV": 1.73}, "at the fixed atoms of charge −2": {"vertical_level_eV": -0.32, "relaxation_energy_eV": 1.26}, "eV in a cell of twice the area": 0.94}}], "U = E(q+1) + E(q−1) − 2E(q), in eV, by q": {"−1": {"HSE06": -0.42, "HISS": -0.49, "TASK": 0.05, "r²SCAN": 0.07}}, "charge_states": [{"charge": "0", "formation_energy_eV": {"HSE06": 0.75, "HISS": 0.65, "r²SCAN": 0.61}, "in_HSE06": {"net_spin_moment_mu_B": 0, "atoms": [{"atom": "O261", "bonds_angstrom": {"O187": 1.465, "Hf172": 2.095, "Hf165": 2.153}, "bond_angles_degrees": [73.6, 93.2, 133.1], "iao_charge": -0.4}, {"atom": "O129", "bonds_angstrom": {"Hf143": 2.135, "Hf171": 2.161, "Hf179": 2.233}, "bond_angles_degrees": [101.8, 104.4, 110.9], "iao_charge": -0.83, "iao_charge_in_the_clean_stack": -0.86}, {"atom": "Hf159", "bonds_angstrom": {"O131": 2.019, "O198": 2.067, "O199": 2.122, "O64": 2.123, "O140": 2.166, "O217": 2.264}, "iao_charge": 1.57, "iao_charge_in_the_clean_stack": 1.59}], "new_bonds_angstrom": {"Hf165–O261": 2.15, "Hf172–O261": 2.1, "O187–O261": 1.46}, "broken_bonds_angstrom": {"O129–Hf159": 2.93}, "largest_move_of_a_host_atom_angstrom": {"within 5 Å": 0.61, "beyond": 0.12}, "included_correction_for_periodic_images_eV": 0.0, "near_atoms_angstrom": {"O261": [0.0, 0.0, 0.0], "O187": [-0.16, 0.88, -1.16], "Hf172": [-0.6, -1.22, -1.59], "Hf165": [-1.07, 1.33, 1.32], "O131": [1.05, 2.06, 1.37], "O254": [1.8, -0.8, 1.88], "O223": [-2.24, -0.44, 1.73], "O243": [0.68, -2.71, -0.77], "Hf167": [2.49, -1.51, 0.05], "O232": [-1.77, -2.33, -0.29], "O201": [1.89, -1.13, -2.06], "O97": [-2.45, -0.34, -1.79], "O127": [-2.83, 1.39, 0.09], "O221": [3.35, 0.23, -0.1], "O138": [-0.39, 1.15, 3.2], "Hf179": [-2.1, 1.94, -1.88], "O226": [-0.37, -2.5, 2.34], "O140": [-1.01, 3.27, 0.46], "Hf159": [1.09, 3.7, 0.2], "O198": [2.66, 2.9, -0.88], "O129": [-0.39, 3.31, -2.3], "Hf143": [0.4, 2.47, -4.1], "O199": [2.43, 4.59, 1.58], "O217": [0.08, 5.3, 1.45], "O64": [1.85, 5.41, -0.82], "Hf171": [-1.32, 5.22, -2.69]}}, "change of HSE06's formation energy in a cell of twice the area, eV": 0.01, "higher_forms_without_the_electronic_search": {"HSE06": [{"eV_higher": 0.06, "net_spin_moment_mu_B": 0, "new_bonds_angstrom": {"Zn49–O99": 2.25, "O86–Hf176": 2.47, "O94–Hf176": 2.69, "Hf156–O261": 2.27, "Hf165–O254": 2.34, "Hf167–O261": 2.21, "Hf172–O254": 2.67, "Hf176–O261": 2.34, "O254–O261": 1.44}, "broken_bonds_angstrom": {"O129–Hf159": 2.99, "Hf156–O254": 3.31, "Hf176–O254": 3.16}}], "r²SCAN": [{"eV_higher": 0.05, "net_spin_moment_mu_B": 0, "new_bonds_angstrom": {"O86–Hf176": 2.58, "O94–Hf176": 2.72, "Hf156–O261": 2.27, "Hf165–O254": 2.33, "Hf167–O261": 2.2, "Hf172–O254": 2.63, "Hf176–O261": 2.33, "O254–O261": 1.48}, "broken_bonds_angstrom": {"O129–Hf159": 2.89, "Hf156–O254": 3.34, "Hf176–O254": 3.16}}, {"eV_higher": 0.14, "net_spin_moment_mu_B": 0, "new_bonds_angstrom": {"Zn60–O213": 2.15, "Hf165–O261": 2.22, "Hf172–O242": 2.23, "Hf172–O261": 2.18, "O187–O261": 1.48}, "broken_bonds_angstrom": {"Zn60–O242": 3.13, "Hf172–O187": 2.91, "Hf172–O201": 3.09}}, {"eV_higher": 0.54, "net_spin_moment_mu_B": 0, "new_bonds_angstrom": {"Hf153–O223": 2.42, "Hf158–O261": 2.28, "Hf163–O261": 2.32, "Hf165–O261": 2.21, "O223–O261": 1.48}}, {"eV_higher": 1.33, "net_spin_moment_mu_B": 0, "new_bonds_angstrom": {"O92–Hf180": 2.6, "Hf156–O261": 2.15, "Hf166–O254": 2.15, "O226–O261": 1.47}, "broken_bonds_angstrom": {"Hf166–O184": 3.08}}]}}, {"charge": "−1", "formation_energy_eV": {"HSE06": 2.1, "HISS": 2.49, "r²SCAN": 0.8}, "in_HSE06": {"net_spin_moment_mu_B": 1, "atoms": [{"atom": "O261", "bonds_angstrom": {"Hf172": 2.149, "Hf165": 2.301, "Hf167": 2.384}, "bond_angles_degrees": [96.1, 103.8, 155.3], "iao_charge": -0.5}, {"atom": "Hf158", "bonds_angstrom": {"O194": 2.0, "O226": 2.01, "O258": 2.053, "O223": 2.112, "O100": 2.22, "O241": 2.29}, "iao_charge": 1.58, "iao_charge_in_the_clean_stack": 1.59}, {"atom": "O219", "bonds_angstrom": {"Hf166": 2.121, "Hf162": 2.13, "Hf145": 2.165}, "bond_angles_degrees": [100.6, 102.5, 120.3], "iao_charge": -0.8, "iao_charge_in_the_clean_stack": -0.8}, {"atom": "Hf159", "bonds_angstrom": {"O131": 2.026, "O64": 2.092, "O198": 2.107, "O140": 2.113, "O129": 2.172, "O217": 2.284}, "iao_charge": 1.56, "iao_charge_in_the_clean_stack": 1.59}, {"atom": "O199", "bonds_angstrom": {"Hf175": 2.09, "Hf180": 2.096, "Hf142": 2.3}, "bond_angles_degrees": [95.8, 129.3, 130.4], "iao_charge": -0.82, "iao_charge_in_the_clean_stack": -0.78}, {"atom": "Hf166", "bonds_angstrom": {"O92": 1.996, "O202": 2.072, "O126": 2.086, "O219": 2.121, "O247": 2.133, "O254": 2.312}, "iao_charge": 1.59, "iao_charge_in_the_clean_stack": 1.55}, {"atom": "O184", "bonds_angstrom": {"Hf145": 2.032, "Hf141": 2.105, "Hf153": 2.107}, "bond_angles_degrees": [103.5, 111.1, 145.4], "iao_charge": -0.76, "iao_charge_in_the_clean_stack": -0.79}], "new_bonds_angstrom": {"O92–Hf180": 2.2, "Hf142–O199": 2.3, "Hf165–O261": 2.3, "Hf166–O254": 2.31, "Hf167–O261": 2.38, "Hf172–O261": 2.15}, "broken_bonds_angstrom": {"Hf158–O219": 3.08, "Hf159–O199": 3.8, "Hf166–O184": 3.06}, "largest_move_of_a_host_atom_angstrom": {"within 5 Å": 0.7, "beyond": 1.29}, "hirshfeld_spins": {"O261": 0.7, "O187": 0.2}, "hyperfine_couplings_MHz": [{"atom": "O261", "isotope": "O-17", "isotropic": -54.0, "principal_values": [-294.5, 65.6, 66.9]}, {"atom": "O187", "isotope": "O-17", "isotropic": -76.9, "principal_values": [-148.0, -41.4, -41.3]}, {"atom": "Hf179", "isotope": "Hf-177", "isotropic": 29.7, "principal_values": [25.4, 25.5, 38.1]}, {"atom": "O226", "isotope": "O-17", "isotropic": -6.8, "principal_values": [-14.2, -3.1, -3.1]}], "localised_orbitals": [{"eV": 2.4, "spin": "down", "filling": 0.0, "share_on_the_near_atoms": 0.93, "largest_shares": {"O261": 0.63, "O187": 0.18}}], "included_correction_for_periodic_images_eV": 0.0, "near_atoms_angstrom": {"O261": [0.35, -0.52, 0.43], "O187": [-0.44, 0.91, -0.93], "Hf172": [-0.59, -1.19, -1.38], "Hf165": [-1.04, 1.16, 1.17], "O131": [1.13, 2.11, 1.24], "O223": [-2.19, -0.51, 1.67], "Hf167": [2.45, -1.57, 0.04], "O232": [-1.76, -2.43, -0.28], "O243": [0.72, -2.82, -0.79], "O201": [1.94, -1.11, -2.04], "O97": [-2.49, -0.39, -1.75], "O254": [2.27, -0.88, 2.02], "O127": [-2.95, 1.33, 0.15], "O138": [-0.33, 1.14, 3.07], "Hf179": [-2.11, 1.85, -1.77], "O226": [-0.28, -2.5, 2.24], "O140": [-1.13, 3.16, 0.4], "O221": [3.44, 0.13, -0.04], "Hf159": [0.86, 3.51, -0.2], "O198": [2.65, 2.76, -1.01], "O129": [-0.13, 3.4, -2.13], "Hf158": [-2.24, -2.37, 2.66], "O194": [-3.74, -2.6, 1.36], "O92": [4.15, -2.39, 1.03], "O126": [3.84, 0.82, 3.04], "Hf153": [-4.34, 1.82, 1.8], "O241": [-1.88, -4.39, 1.65], "O258": [-2.32, -1.3, 4.41], "O202": [-4.99, -0.06, 1.43], "O217": [0.32, 5.07, 1.38], "Hf166": [4.53, -1.07, 2.47], "O64": [1.97, 5.23, -0.63], "O247": [3.48, -2.25, 3.9], "Hf180": [3.59, -4.5, 0.76], "Hf175": [1.38, 4.72, 3.26], "O184": [-4.66, 1.05, 3.74], "O100": [-2.04, -3.84, 4.32], "O199": [3.19, 5.15, 2.32], "Hf145": [-4.01, -0.26, 5.14], "O219": [-5.0, -1.7, 3.86], "Hf141": [4.68, 2.14, 4.43], "Hf162": [4.85, -2.77, 5.3], "Hf142": [5.35, 5.09, 3.13]}}, "change of HSE06's formation energy in a cell of twice the area, eV": -0.11, "higher_forms_without_the_electronic_search": {"r²SCAN": [{"eV_higher": 0.11, "net_spin_moment_mu_B": 1, "new_bonds_angstrom": {"O92–Hf180": 2.38, "Hf165–O261": 2.27, "Hf166–O254": 2.33, "Hf167–O261": 2.35, "Hf172–O261": 2.15}, "broken_bonds_angstrom": {"O129–Hf159": 3.0, "O140–Hf179": 2.92, "Hf166–O184": 3.12}}]}}, {"charge": "−2", "formation_energy_eV": {"HSE06": 3.04, "HISS": 3.85, "r²SCAN": 1.07}, "in_HSE06": {"net_spin_moment_mu_B": 0, "atoms": [{"atom": "O261", "bonds_angstrom": {"Hf172": 2.082, "Hf167": 2.126, "Hf165": 2.179}, "bond_angles_degrees": [99.5, 99.9, 147.7], "iao_charge": -0.78}, {"atom": "O129", "bonds_angstrom": {"Hf143": 2.076, "Hf171": 2.092, "Hf179": 2.272}, "bond_angles_degrees": [101.6, 106.4, 117.6], "iao_charge": -0.8, "iao_charge_in_the_clean_stack": -0.86}, {"atom": "Hf159", "bonds_angstrom": {"O131": 2.038, "O199": 2.074, "O198": 2.075, "O64": 2.105, "O140": 2.124, "O217": 2.309}, "iao_charge": 1.55, "iao_charge_in_the_clean_stack": 1.59}, {"atom": "O140", "bonds_angstrom": {"Hf154": 2.118, "Hf159": 2.124, "Hf165": 2.203}, "bond_angles_degrees": [104.1, 113.1, 121.0], "iao_charge": -0.81, "iao_charge_in_the_clean_stack": -0.8}, {"atom": "Hf179", "bonds_angstrom": {"O187": 2.027, "O128": 2.103, "O190": 2.103, "O193": 2.165, "O127": 2.218, "O129": 2.272, "O97": 2.303}, "iao_charge": 1.57, "iao_charge_in_the_clean_stack": 1.58}, {"atom": "Hf166", "bonds_angstrom": {"O92": 1.974, "O202": 2.083, "O247": 2.135, "O126": 2.144, "O219": 2.241, "O254": 2.245}, "iao_charge": 1.61, "iao_charge_in_the_clean_stack": 1.55}, {"atom": "O184", "bonds_angstrom": {"Hf145": 2.013, "Hf141": 2.088, "Hf153": 2.142}, "bond_angles_degrees": [103.6, 110.6, 145.8], "iao_charge": -0.76, "iao_charge_in_the_clean_stack": -0.79}], "new_bonds_angstrom": {"O92–Hf180": 2.27, "Hf165–O261": 2.18, "Hf166–O254": 2.25, "Hf167–O261": 2.13, "Hf172–O261": 2.08}, "broken_bonds_angstrom": {"O129–Hf159": 3.21, "O140–Hf179": 3.08, "Hf166–O184": 3.15}, "largest_move_of_a_host_atom_angstrom": {"within 5 Å": 0.78, "beyond": 0.39}, "localised_orbitals": [{"eV": -0.1, "spin": "both", "filling": 1.0, "share_on_the_near_atoms": 0.49, "largest_shares": {"O261": 0.22, "O88": 0.17, "O221": 0.1, "O187": 0.08}}], "included_correction_for_periodic_images_eV": 0.12, "near_atoms_angstrom": {"O261": [0.38, -0.7, 0.41], "O187": [-0.49, 0.96, -1.11], "Hf165": [-0.8, 1.03, 1.01], "Hf172": [-0.51, -1.12, -1.42], "O131": [1.3, 1.91, 1.28], "Hf167": [2.31, -1.52, 0.06], "O223": [-2.18, -0.5, 1.67], "O201": [1.82, -1.08, -2.05], "O232": [-1.77, -2.37, -0.27], "O243": [0.65, -2.89, -0.86], "O97": [-2.5, -0.4, -1.8], "O127": [-2.82, 1.37, 0.14], "O254": [2.34, -0.86, 2.09], "O138": [-0.31, 1.15, 3.03], "O140": [-0.83, 3.19, 0.57], "Hf179": [-2.11, 1.87, -1.9], "O221": [3.46, 0.09, -0.06], "O226": [-0.36, -2.5, 2.44], "Hf159": [1.22, 3.69, 0.31], "O198": [2.71, 2.87, -0.87], "O129": [-0.47, 3.35, -2.4], "O128": [-1.29, 1.37, -3.77], "Hf143": [0.36, 2.49, -4.1], "O92": [4.09, -2.44, 1.02], "Hf153": [-4.24, 1.81, 1.77], "O126": [3.92, 0.83, 3.06], "O193": [-3.75, 1.4, -3.24], "O202": [-4.97, -0.04, 1.4], "O190": [-2.99, 3.78, -1.96], "Hf154": [-1.87, 4.54, 1.82], "Hf166": [4.55, -1.11, 2.4], "O199": [2.47, 4.63, 1.67], "O217": [0.1, 5.34, 1.49], "O247": [3.55, -2.19, 3.94], "O64": [1.88, 5.36, -0.79], "O184": [-4.57, 1.04, 3.74], "Hf171": [-1.4, 5.22, -2.62], "O219": [-4.86, -1.76, 3.83], "Hf145": [-3.95, -0.25, 5.15], "Hf141": [4.78, 2.12, 4.42]}}, "change of HSE06's formation energy in a cell of twice the area, eV": -0.11, "higher_forms_without_the_electronic_search": {"r²SCAN": [{"eV_higher": 0.34, "net_spin_moment_mu_B": 0, "new_bonds_angstrom": {"In31–O244": 2.5, "O92–Hf180": 2.27, "O131–Hf175": 2.29, "Hf165–O261": 2.11, "Hf166–O254": 2.14, "Hf167–O261": 2.49, "Hf176–O261": 2.07}, "broken_bonds_angstrom": {"O129–Hf159": 3.23, "O131–Hf165": 3.14, "O140–Hf179": 3.05, "Hf166–O184": 3.0, "Hf176–O208": 3.32}}]}}], "to_add_to_HSE06's_formation_energies_eV": {"with O from amorphous HfO₂ that is in equilibrium with the element Hf": 5.2}, "agreement_of_the_functionals": {"formation_energies_of_one_sign": "3 of 3"}, "run_times": ["r²SCAN relaxation in our DFT code, 13 runs (260 to 261 atoms): 135 to 2,031 s each on 16 vCPUs (AMD EPYC, Intel Xeon).", "search of the defect's forms with the learned potential PET-MAD, 2 runs (261 atoms): 337 to 366 s each on 16 vCPUs (Intel Xeon).", "r²SCAN single point with a search for lower states in our DFT code, 5 runs (260 to 261 atoms): 177 to 329 s each on 32 vCPUs (AMD EPYC, AMD EPYC 9755, Intel Xeon).", "r²SCAN rough single points on the proposed forms in our DFT code, 6 runs (261 atoms): 104 to 450 s each on 16 vCPUs (AMD EPYC, AMD EPYC 9755, Intel Xeon).", "r²SCAN relaxation in our DFT code, 8 runs (261 atoms): 14 to 19 s each on one H100.", "relaxations with a learned potential, and not DFT, 6 runs (261 atoms): 9 to 21 s each on one shared H100.", "HSE06 relaxation in our DFT code (260 atoms): 35 s on one H200.", "HSE06 single point with a search for lower states in our DFT code, 6 runs (260 to 261 atoms): 1,199 to 4,222 s each on 32 vCPUs (AMD EPYC).", "HSE06 relaxation in our DFT code, 4 runs (261 atoms): 555 to 1,509 s each on 32 vCPUs (AMD EPYC, AMD EPYC 9755, Intel Xeon).", "HISS single point with a search for lower states in our DFT code, 4 runs (260 to 261 atoms): 1,439 to 5,085 s each on 32 vCPUs (AMD EPYC, Intel Xeon).", "TASK single point with a search for lower states in our DFT code, 4 runs (260 to 261 atoms): 177 to 239 s each on 32 vCPUs (AMD EPYC).", "HSE06 relaxation in our DFT code, 4 runs (520 to 521 atoms): 41 to 188 s each on one H100."]}